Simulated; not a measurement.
{"formula": "RbEr2Cu3Se5", "space_group": "Cmcm", "property": "electric field gradients and quadrupole couplings", "method": {"name": "r²SCAN", "program": "our DFT code", "known_error": "In our tests on 74 crystals, 83 quadrupole couplings of various elements lay typically 10% from the measured ones, and within 25% four times in five, though small ones can be far off."}, "notes": ["The gradients are for atoms at rest. Vzz is the tensor's principal value of largest size. A coupling is the size of eQVzz/h, for the isotope's tabulated quadrupole moment Q (Stone, IAEA, INDC(NDS)-0833, 2021). A site's number counts its element's sites in the structure's order.", "Any hyperfine field from the 4f moments of Er is left out.", "The remaining notes are on the crystal's structure and ground state.", "Er is calculated as trivalent, with its 4f electrons held in the core, so their moment and levels are left out. Its PAW file is pslibrary's, regenerated with an added f projector that was set by agreement with VASP.", "r²SCAN puts Cu's and Ag's filled d levels too high, so such a compound's gap is typically 0.6 to 1.1 eV too narrow, and can close."], "caution": "Some of these results are doubtful; see the notes after them.", "values": {"sites": {"Rb": {"Vzz_1e21_V_per_m2": 3.38, "asymmetry": 0.61, "isotope": "87Rb", "quadrupole_coupling_size_MHz": 10.9, "highest_NQR_line_MHz": 5.79}, "Er": {"Vzz_1e21_V_per_m2": null}, "Cu1": {"Vzz_1e21_V_per_m2": -5.64, "asymmetry": 0.46, "Vzz_axis": "along a", "isotope": "63Cu", "quadrupole_coupling_size_MHz": 30.0, "highest_NQR_line_MHz": 15.5}, "Cu2": {"Vzz_1e21_V_per_m2": -1.1, "asymmetry": 0.52, "Vzz_axis": "along a", "isotope": "63Cu", "quadrupole_coupling_size_MHz": 5.87, "highest_NQR_line_MHz": 3.06}, "Se1": {"Vzz_1e21_V_per_m2": 8.67, "asymmetry": 0.92}, "Se2": {"Vzz_1e21_V_per_m2": -11.7, "asymmetry": 0.87}, "Se3": {"Vzz_1e21_V_per_m2": 18.9, "asymmetry": 0.42}}}, "structure": {"cell": {"a": 4.079, "b": 14.421, "c": 16.991}, "sites": [["Rb", "4c", 0, 0.0612, 0.25], ["Er", "8f", 0, 0.1929, 0.5928], ["Cu", "4c", 0, 0.3423, 0.25], ["Cu", "8f", 0, 0.4174, 0.5301], ["Se", "4c", 0, 0.7554, 0.25], ["Se", "8f", 0, 0.1665, 0.0702], ["Se", "8f", 0, 0.4388, 0.1163]], "relaxed_in": "r²SCAN", "starting_structure": "a measured one from the Crystallography Open Database"}, "ground_state": {"method": "r²SCAN", "program": "our DFT code", "energy_above_hull_meV_per_atom": 1, "magnetic_order_without_4f_moments": "none"}, "notes_on_the_results": {"notes": ["In 10²¹ V/m², Vzz comes out as −7.08 (asymmetry 0.33) at Er. That isn't given as a value, since the 4f electrons are frozen as a round shell, which leaves out their own gradient.", "By Löwdin's projections, Cu1's d orbitals hold 9.83 electrons, and dxy + dx²−y² − (dxz + dyz)/2 − dz² is +0.01, with z along the axis of Vzz; Cu2's d orbitals hold 9.82 electrons, and dxy + dx²−y² − (dxz + dyz)/2 − dz² is −0.01, with z along the axis of Vzz. These counts move charge from anions to cations, so they compare only between sites with like neighbours, and to about 0.03 electron. A positive imbalance makes Vzz more positive, but uneven p orbitals, which aren't counted, often outweigh it.", "Where the asymmetry is near 1, Vzz's sign and axis say little."]}, "run_times": {"this_property": ["Our DFT code, r²SCAN single point with electric field gradients (22 atoms, 96 k-points): 32 s on 16 vCPUs (AMD EPYC).", "Our DFT code, r²SCAN single point (22 atoms, 96 k-points): 43 s on 16 vCPUs (AMD EPYC).", "Together these used 20 vCPU-minutes."]}}